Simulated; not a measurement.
{"formula": "CaCu3Mn4O12", "space_group": "Im-3", "property": "Bader charges", "method": {"name": "r²SCAN+U (U = 1.7 eV on Mn), with Bader's analysis of the density", "program": "our DFT code", "known_error": "In our tests on over 100 crystals, our DFT code's and VASP's mean charges of an element differed by 0.01 e in the median, and by about 0.3 e at most, in perchlorates, where our DFT code's match a calculation with all the electrons."}, "notes": ["A Bader charge is not an oxidation state: in a salt it's usually smaller, and in an alloy it also counts how the atoms share the space.", "Our own script averages the atoms' charges, and gives any maximum of the density on a bond between two like atoms of a non-metal or metalloid to those atoms.", "The remaining notes are on the crystal's structure and ground state.", "r²SCAN binds monovalent Cu in oxides too weakly against divalent Cu and the metal, by about 0.1 eV for each Cu atom in our test against measurement. So it makes Cu₂O unstable against CuO and Cu, though the real one is stable.", "r²SCAN+U can choose the wrong magnetic order, or give one to a crystal that really has none."], "caution": "The crystal's structure or ground state is in some doubt; see the notes after the results.", "values": {"mean_charges_e": {"Ca": 1.6, "Cu": 1.23, "Mn": 2.02, "O": -1.11}, "mean_basin_volumes_Å3": {"Ca": 10.3, "Cu": 9.0, "Mn": 6.6, "O": 10.2}}, "structure": {"cell": {"a": 7.2}, "sites": [["Ca", "2a", 0, 0, 0], ["Cu", "6b", 0, 0.5, 0.5], ["Mn", "8c", 0.25, 0.25, 0.25], ["O", "24g", 0, 0.1813, 0.302]], "relaxed_in": "r²SCAN+U (U = 1.7 eV on Mn)", "starting_structure": "a measured one from the Crystallography Open Database"}, "ground_state": {"method": "r²SCAN+U", "program": "our DFT code", "energy_above_hull_meV_per_atom": 1, "magnetic_order": "ferrimagnetic"}, "notes_on_the_results": {"notes": ["The remaining notes are on the crystal's structure and ground state.", "The crystal has moments on Cu, which has no U, and in our tests on such compounds so narrow a gap in r²SCAN+U was typically a seventh of HSE06's."]}, "run_times": {"this_property": ["Our DFT code, r²SCAN+U single point with Bader charges (20 atoms, 8×8×8 k-mesh, spin-polarised): 20 s on 16 vCPUs (AMD EPYC)."]}}